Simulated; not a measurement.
{"formula": "Ba4SrSn5O15", "space_group": "P4/mmm", "property": "electronic permittivity and Born charges", "method": {"name": "HSE06 perturbation theory, with the ions held, on the structure from r²SCAN", "program": "dft", "known_error": "In our tests of HSE06 on 19 crystals without moments, the electronic permittivity was typically 2% from the measured one, and at worst 35% too low."}, "notes": ["The indices and the reflectance, at normal incidence, hold well below the gap and above the vibrations, and the polarisability is by Clausius and Mossotti's relation.", "Tensors have x along a and y in the plane of a and b, and a Born tensor is that of the atom at its site's listed position, with a row for each direction of the field. An element's sites are numbered in the structure's order.", "The structure's stability wasn't tested in HSE06.", "The values leave out spin–orbit coupling.", "The remaining notes are on the crystal's structure and ground state.", "The gap of an oxide of Zn, Cd, In or tetravalent Sn in r²SCAN is often half the real one."], "structure": {"cell": {"a": 4.117, "c": 20.585}, "sites": [["Ba", "2g", 0, 0, 0.1979], ["Ba", "2g", 0, 0, 0.3994], ["Sr", "1a", 0, 0, 0], ["Sn", "1d", 0.5, 0.5, 0.5], ["Sn", "2h", 0.5, 0.5, 0.098], ["Sn", "2h", 0.5, 0.5, 0.2989], ["O", "1c", 0.5, 0.5, 0], ["O", "2e", 0, 0.5, 0.5], ["O", "2h", 0.5, 0.5, 0.1985], ["O", "2h", 0.5, 0.5, 0.3995], ["O", "4i", 0, 0.5, 0.0963], ["O", "4i", 0, 0.5, 0.2988]], "relaxed_in": "r²SCAN", "starting_structure": "a calculated one from the Materials Project"}, "values": {"electronic_permittivity": 4.03, "refractive_index": 2.01, "principal_refractive_indices": [2.008, 2.008, 2.008], "birefringence": 0.0, "reflectance_below_the_gap": 0.112, "electronic_polarisability_Å3_per_formula_unit": 41.9, "electronic_permittivity_tensor": [[4.03, 0, 0], [0, 4.03, 0], [0, 0, 4.03]], "born_charges_e": [{"site": "Ba1", "mean": 2.73, "tensor": [[2.75, 0, 0], [0, 2.75, 0], [0, 0, 2.69]]}, {"site": "Ba2", "mean": 2.73, "tensor": [[2.75, 0, 0], [0, 2.75, 0], [0, 0, 2.69]]}, {"site": "Sr", "mean": 2.63, "tensor": [[2.56, 0, 0], [0, 2.56, 0], [0, 0, 2.77]]}, {"site": "Sn1", "mean": 4.45, "tensor": [[4.48, 0, 0], [0, 4.48, 0], [0, 0, 4.4]]}, {"site": "Sn2", "mean": 4.45, "tensor": [[4.42, 0, 0], [0, 4.42, 0], [0, 0, 4.53]]}, {"site": "Sn3", "mean": 4.45, "tensor": [[4.48, 0, 0], [0, 4.48, 0], [0, 0, 4.4]]}, {"site": "O1", "mean": -2.35, "tensor": [[-1.76, 0, 0], [0, -1.76, 0], [0, 0, -3.53]]}, {"site": "O2", "mean": -2.4, "tensor": [[-3.34, 0, 0], [0, -1.93, 0], [0, 0, -1.91]]}, {"site": "O3", "mean": -2.4, "tensor": [[-1.96, 0, 0], [0, -1.96, 0], [0, 0, -3.3]]}, {"site": "O4", "mean": -2.4, "tensor": [[-1.95, 0, 0], [0, -1.95, 0], [0, 0, -3.29]]}, {"site": "O5", "mean": -2.37, "tensor": [[-3.33, 0, 0], [0, -1.88, 0], [0, 0, -1.91]]}, {"site": "O6", "mean": -2.4, "tensor": [[-3.34, 0, 0], [0, -1.93, 0], [0, 0, -1.91]]}]}, "ground_state": {"method": "r²SCAN", "program": "dft", "energy_above_hull_meV_per_atom": 7, "magnetic_order": "none"}, "run_times": {"this_property": ["HSE06 single point (25 atoms, 25 k-points): 42 s on 16 vCPUs (Intel Xeon).", "HSE06 DFPT permittivity and Born charges with their ground state (25 atoms, 25 k-points, further k-points of its own for the field's response): 67 s on 32 vCPUs (Intel Xeon).", "Together these used 47 vCPU-minutes."]}}